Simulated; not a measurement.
{"material": "amorphous Hf₅₂Si₄₈ oxynitride with 50% N", "nominal_atomic_percent": {"Hf": 20.0, "N": 30.77, "O": 30.77, "Si": 18.46}, "how_its_cells_were_made": "The learned potential PET-MAD-S 1.6 cooled 6 melts of about 104 atoms (starting temperature 4100 to 4400 K) at 91 to 98 K/ps, with its pressure corrected to DFT's, to 45% of their starting temperature, and then to 300 K in a few ps. VASP, in r²SCAN+rVV10 without spin, then relaxed each glass's atoms and volume at 0 K. Springs kept the hot anions from pairing. So fast a quench leaves more disorder than a real glass has, and the composition may really crystallise or unmix.", "cell": "Number 4 of 6. One cell's values scatter about the glass's.", "atoms_in_the_cell": {"Hf": 20, "N": 32, "O": 32, "Si": 20}, "structure": {"method": "A learned potential's quench, last relaxed in r²SCAN+rVV10 by our DFT code.", "cubic_cell_side_angstrom": 10.706, "positions_angstrom": {"Hf": [[7.38, 5.39, 9.37], [9.56, 4.65, 3.68], [10.16, 10.64, 10.28], [6.11, 9.58, 5.94], [1.86, 5.27, 9.33], [10.15, 2.83, 8.96], [7.05, 2.0, 8.41], [2.94, 10.45, 5.47], [2.58, 5.29, 4.44], [3.64, 5.79, 1.31], [4.7, 2.95, 10.43], [3.29, 2.36, 2.83], [6.86, 6.16, 1.76], [9.05, 5.33, 6.93], [0.12, 7.76, 5.05], [5.29, 5.96, 6.56], [10.23, 5.9, 0.66], [2.52, 0.07, 8.77], [9.24, 2.24, 5.9], [8.21, 3.23, 0.75]], "N": [[3.13, 9.41, 7.25], [1.84, 8.81, 4.63], [1.75, 1.83, 1.58], [8.66, 2.76, 3.97], [4.73, 7.13, 8.24], [7.28, 1.64, 1.81], [7.4, 10.58, 3.94], [3.31, 6.85, 5.88], [6.19, 0.9, 10.11], [4.57, 1.84, 1.44], [5.11, 2.83, 7.07], [9.64, 8.97, 3.89], [9.0, 9.19, 9.26], [5.91, 2.61, 4.13], [6.38, 8.7, 9.92], [5.6, 9.97, 1.72], [8.17, 9.29, 6.32], [4.03, 9.93, 9.96], [9.15, 4.48, 10.03], [8.45, 4.95, 1.91], [6.68, 3.46, 9.92], [5.34, 4.75, 2.16], [7.01, 7.78, 3.1], [6.24, 7.46, 5.71], [2.12, 7.06, 8.41], [5.84, 6.07, 10.62], [0.17, 10.25, 1.62], [8.92, 6.33, 5.06], [8.35, 9.37, 1.3], [8.58, 3.32, 7.57], [10.56, 8.09, 7.15], [3.57, 1.89, 9.18]], "O": [[1.71, 5.93, 0.62], [3.39, 6.9, 3.2], [8.36, 6.95, 8.02], [9.87, 0.44, 5.42], [1.97, 3.59, 5.25], [6.91, 5.16, 7.39], [5.95, 10.42, 7.81], [0.75, 1.08, 9.35], [10.27, 4.07, 5.59], [2.8, 9.84, 1.68], [0.02, 6.72, 9.61], [2.32, 0.69, 3.65], [3.58, 4.63, 10.28], [9.95, 2.09, 0.57], [4.41, 9.11, 4.62], [10.3, 7.48, 1.84], [0.72, 5.98, 4.23], [0.33, 2.3, 7.09], [2.71, 1.28, 6.85], [7.22, 1.48, 6.21], [0.33, 4.78, 7.75], [0.14, 4.13, 2.02], [2.5, 3.84, 7.64], [4.15, 7.76, 0.56], [8.81, 1.29, 9.2], [1.0, 9.33, 9.45], [4.6, 4.74, 4.9], [8.24, 6.94, 0.11], [6.92, 5.32, 4.11], [4.89, 0.6, 5.43], [0.95, 3.63, 10.28], [2.82, 4.3, 2.68]], "Si": [[8.83, 10.03, 4.91], [0.7, 7.9, 8.66], [9.86, 9.0, 2.2], [7.04, 9.41, 2.54], [5.95, 0.87, 1.11], [5.68, 4.3, 3.75], [1.04, 3.7, 6.61], [5.22, 7.43, 9.86], [3.54, 2.5, 7.63], [3.28, 7.73, 7.44], [5.7, 2.0, 5.74], [8.0, 8.56, 10.47], [8.94, 8.48, 7.66], [1.63, 0.19, 2.15], [3.28, 7.94, 4.48], [4.13, 9.43, 0.88], [7.38, 1.72, 3.47], [7.36, 6.91, 4.57], [0.62, 2.9, 1.02], [5.63, 10.18, 9.39]]}}, "density": {"method": "The volume that VASP's r²SCAN+rVV10 gave after the learned potential's quench.", "known_error": "It was 4% from the measured density (root mean square) in 45 oxide glasses and dense films.", "g_per_cm3": 6.89}, "thermal_conductivity": {"method": "Calculated by the harmonic theory of Allen and Feldman, in r²SCAN+rVV10 without spin, by our plane-wave PAW DFT code. That relaxed the cell's atoms again at its volume, to 0.003 eV/Å, and found its force constants by perturbation theory, at 500 eV and Γ. They were interpolated to 4×4×4 wavevectors, with the long-ranged forces of the Born charges. A mode's diffusivity sums its couplings to the others by the heat flux, and we gave that sum's delta function a Gaussian's standard deviation of 1.4 meV, which is four spacings of the lower half of the modes. The modes have Bose–Einstein statistics, and the structure is frozen at every temperature. Anharmonicity, the long free paths of sound waves, any electrons' heat and a film's interfaces are left out.", "known_error": "It usually reads low, and it failed its check on films. For about 55 bulk oxide glasses at room temperature, it gave a median 0.8 of the measured value, and 0.65 to 1.1 for eight in ten. About a quarter of those were measured as diffusivities, which we multiplied by our own heat capacities. For 19 oxide and nitride films the median was 0.8 too, but that range was 0.5 to 1.6, and it predicted the changes between one laboratory's films no better than assuming none. In–Zn and In–Ga–Zn oxides read 0.45 to 0.75, and no oxide of Hf or Zr could be checked. Other temperatures are nearly unchecked, and the cold values can be much lower still, as Si₃N₄'s was at 100 K.", "at_300_k_w_per_m_k": 0.739, "along_x_y_and_z_at_300_k_w_per_m_k": [0.764, 0.691, 0.761], "by_temperature_w_per_m_k": {"100 K": 0.316, "150 K": 0.459, "200 K": 0.576, "250 K": 0.668, "300 K": 0.739, "400 K": 0.835, "500 K": 0.893, "600 K": 0.93}}, "dielectric_response": {"method": "Perturbation theory in r²SCAN+rVV10 by our DFT code, on a shifted 2×2×2 mesh, with the ions' part from the harmonic modes at Γ. One soft mode can dominate that part in a cell.", "known_error": "These weren't themselves checked against measurements. In 356 oxide cells both constants were a median 2% above those of a method in VASP, whose static constant erred by about 25% against measured oxides. That one was 1.6 to 1.8 times too high for five of nine films with much La or Zr, and only 0.4 to 0.6 of the four highest measured constants, those of Nb₂O₅, SrTa₂O₆, LaLuO₃ and a bismuth borate.", "electronic_dielectric_constant": 4.68, "static_dielectric_constant": 14.4, "mean_born_charges_e": {"Hf": 4.71, "N": -2.76, "O": -2.36, "Si": 3.48}}, "run_times": ["r²SCAN+rVV10 relaxation, perturbation theory with a field and Allen–Feldman sums in our DFT code (104 atoms): 663 s on 16 vCPUs (AMD EPYC)."]}